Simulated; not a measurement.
{"formula": "CeReB4", "space_group": "Pbam", "property": "orbital make-up of the electronic states", "method": {"name": "r²SCAN, with Löwdin's projections of the states", "program": "our DFT code", "known_error": "In our tests on 61 crystals, our DFT code and VASP agreed within 0.05 eV on a centre and 1 point on a share nine times in ten, but another choice of orbitals often changes a share by 10 to 60% of itself, and typically moves a centre by 0.1 eV, or by 0.3 for an early metal's d and 0.7 for a metal's p."}, "notes": ["Our DFT code projects the states on free atoms' orbitals, made orthogonal by Löwdin's method, and our own script averages over energy, so counts and shares are approximate.", "A shell's centre is the mean energy of the middle 80% of its filled states, over all its element's atoms, and its marks are the means around their 10% and 90% points. Its count includes its share of the bonds, so a formally empty shell has one too.", "Energies are from the Fermi level, and states are counted down to −12 eV, or −17 for Ce 5d and B 2p. A shell may have gaps between its marks, so its centre is a mean and needn't be a level. Weight in a distant band can pull a mark far out, and the centre too.", "Densities of states are of both spins, and are converged to about 5%, except beside narrow peaks and in dips. Those at the Fermi level are averaged over about 0.1 eV, so beside a steep edge they take in its tail.", "The rest of the states lies in shells that aren't named, such as most elements' outer s, or in no orbital, as between the atoms. Most metals' empty p shells aren't projected on, so their neighbours' counts and shares take in part of that weight.", "The d shell of Ce is wide enough to take in part of the neighbours' states, so its weight in the filled states and at the Fermi level can be too high.", "These states are calculated without spin–orbit coupling, which would split Ce 4f and Re 5d.", "The remaining notes are on the crystal's structure and ground state.", "r²SCAN leaves the 4f electron of trivalent Ce at the Fermi level, which can make an insulator a metal. A partly filled 4f shell has several states in r²SCAN, and a calculation can end in one that is up to 0.1 eV per atom above the lowest."], "values": {"filled_shells": {"Ce 5d": {"electrons_per_atom": 2.3, "centre_eV": -4.02, "lower_mark_eV": -9.4, "upper_mark_eV": -1.1}, "Ce 4f": {"electrons_per_atom": 1.0, "centre_eV": -1.13, "lower_mark_eV": -3.9, "upper_mark_eV": -0.1}, "Re 5d": {"electrons_per_atom": 5.6, "centre_eV": -3.16, "lower_mark_eV": -7.3, "upper_mark_eV": -0.6}, "B 2p": {"electrons_per_atom": 2.4, "centre_eV": -4.52, "lower_mark_eV": -9.3, "upper_mark_eV": -1.9}}, "states_at_the_fermi_level_per_eV_per_atom": 0.32, "mean_states_per_eV_per_atom_in_ranges_from_the_fermi_level": {"−1.5 to 0 eV": 0.31, "−0.3 to 0 eV": 0.41, "0 to 0.3 eV": 0.35, "0 to 1.5 eV": 1.49}, "shares_at_the_fermi_level_percent": {"Ce 4f": 47, "Re 5d": 29, "B 2p": 13, "Ce 5d": 9, "the rest": 2}, "states_at_the_fermi_level_per_eV_per_atom_of_its_element": {"Ce 5d": 0.18, "Ce 4f": 0.91, "Re 5d": 0.56, "B 2p": 0.063}}, "structure": {"cell": {"a": 6, "b": 11.626, "c": 3.675}, "sites": [["Ce", "4g", 0.1261, 0.1504, 0], ["Re", "4g", 0.1353, 0.4089, 0], ["B", "4h", 0.025, 0.6901, 0.5], ["B", "4h", 0.1118, 0.5459, 0.5], ["B", "4h", 0.1389, 0.9687, 0.5], ["B", "4h", 0.2155, 0.8153, 0.5]], "relaxed_in": "r²SCAN", "starting_structure": "a measured one from the Crystallography Open Database"}, "ground_state": {"method": "r²SCAN", "program": "our DFT code", "energy_above_hull_meV_per_atom": 0, "magnetic_order": "none"}, "notes_on_the_results": {"notes": ["Within 1.5 eV of the Fermi level the density of states, per eV and atom and averaged over about 0.1 eV, is highest (4.06) at +0.90 eV. It stays above half of that from +0.73 to +1.13 eV. Within 1.5 eV of the Fermi level it is lowest (0.017) at −1.00 eV."]}, "run_times": {"this_property": ["Our DFT code, r²SCAN single point with density of states (24 atoms, 180 k-points, 1,188-point k-mesh for the density of states): 66 s on 16 vCPUs (AMD EPYC)."]}}